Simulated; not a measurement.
{"formula": "Rb2MgGeBr6", "space_group": "Fm-3m", "property": "spin–orbit splittings at the band edges", "method": {"name": "r²SCAN with spin–orbit coupling", "program": "dft", "known_error": "In our tests on 11 semiconductors with no atom heavier than tellurium, r²SCAN's split-off energies were typically 5% under the measured ones (in Carrier and Wei, arXiv:cond-mat/0403409), while its gaps are usually too narrow, and its spin splittings have had only one test against measurement (Sakano et al., arXiv:1205.3005)."}, "notes": ["The bands, and so the gap, were made self-consistent with spin–orbit coupling, with no atom moved.", "The crystal has an inversion, which with time reversal keeps every level twofold, so no band's spins are split.", "The remaining notes are on the crystal's structure and ground state.", "The gap of a halide in r²SCAN+rVV10 is typically 25 to 35% too narrow, by our tests."], "values": {"r²SCAN_gap_without_the_coupling_eV": 2.73, "r²SCAN_gap_with_the_coupling_eV": 2.7, "valence_top_at": "X", "conduction_bottom_at": "L", "valence_spin_splitting_meV": 0, "valence_spin_splitting_coefficient_α_eV_Å": 0, "conduction_spin_splitting_meV": 0, "conduction_spin_splitting_coefficient_α_eV_Å": 0}, "structure": {"cell": {"a": 10.784}, "sites": [["Rb", "8c", 0.25, 0.25, 0.25], ["Mg", "4a", 0, 0, 0], ["Ge", "4b", 0.5, 0.5, 0.5], ["Br", "24e", 0.2453, 0, 0]], "relaxed_in": "r²SCAN+rVV10", "starting_structure": "a calculated one from the Alexandria database"}, "ground_state": {"method": "r²SCAN+rVV10", "program": "dft", "energy_above_hull_meV_per_atom": 41, "magnetic_order": "none"}, "notes_on_the_results": {"notes": ["Without the coupling, neither edge is a threefold level that lies clear of the other bands, so no split-off energy is given."]}, "run_times": {"this_property": ["r²SCAN single point, 2 runs (10 atoms): 5 s (3×3×3 k-mesh) and 7 s (5×5×5 k-mesh) on 4 vCPUs (Intel Xeon).", "r²SCAN single point with band energies, 2 runs (10 atoms, 3×3×3 k-mesh): 7 s (bands at 13 k-points) and 9 s (bands at 22 k-points) on 4 vCPUs (Intel Xeon).", "r²SCAN+SOC single point with band energies (10 atoms, 3×3×3 k-mesh, with a search for the band edges over many further k-points): 8 s on 16 vCPUs (Intel Xeon).", "Together these used 4.0 vCPU-minutes."]}}